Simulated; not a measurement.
{"film": "amorphous In–Ga oxide (In:Ga = 1:2)", "defect": "one added H", "method": "Plane-wave PAW DFT in VASP 6.6.1, with the potentials In_d, Ga_d_GW, Zn, O and H, at 450 eV, in a periodic amorphous cell of about 72 metal atoms, made self-consistent at the one k-point (¼, ¼, ¼). Each run begins with a rough one in PBEsol, which in a charged cell gives a BRMIX warning, as it starts from neutral atoms. Every run is a single point at a structure that r²SCAN relaxed in our DFT code, in a cell that a learned potential had quenched. A defect's structure is a minimum from a search about one site. It needn't be the lowest there, nor its charge the stable one. The cell has one defect for about 100 O, and a uniform background cancels any charge. Its O are matched to the perfect film's by the least movement, which also names any vacant site, and a distance from the defect is from the nearest of that site and its H. r²SCAN and LAK are meta-GGAs, and HSE06 is a screened hybrid. A shift is a core electron's binding energy, as XPS sees it, less its element's mean in the perfect cell. An initial-state shift has no hole, and is that of the depth of r²SCAN's 1s level, for the metals too. A shift with the hole comes from the cost in total energy of taking an electron from one atom's O 1s, In 3d, Ga 2p or Zn 2p shell and out of the cell, while the valence electrons relax, without spin, and the atoms and the other core electrons are held. That cost less the 1s level's depth is set against its mean over eight O, or two atoms of that metal, drawn at random from the perfect cell, and the difference is added to the initial-state shift. A defect's cell is aligned with the perfect one on the levels of the half of the atoms that lie furthest from the defect. The atoms described are any hydroxyl's O, the nearest metal to any H on metal and, where electrons are trapped, the nearby metal or pair of metals whose spheres gain most s electrons in r²SCAN. Beside an H, those must also match the metals that hold the electrons in our DFT code. If that leaves no O or no metal, the most changed one is added, which is that within 4 Å whose 1s level the defect moves most, up or down. In, Ga and Zn count as bonded to O within 2.65, 2.35 and 2.5 Å, and to H within 2.45, 2.2 and 2.25, and H to O within 1.3.", "film's_making": "The film is modelled by 8 cubic, periodic and stoichiometric cells of 180 atoms, with no surface and no hydrogen of their own. A learned potential cooled each from a melt, at 10 K/ps from 1,900 to 700 K, at no pressure. r²SCAN relaxed the cells to zero pressure, though a cube keeps a shear stress of about 1 GPa, and aged them: it put a vacancy (neutral, and +2) or a proton at each O, or a hydride beside each metal atom, relaxed, undid that and relaxed again, and kept any form that was over 0.04 eV lower with no O–O or metal–metal bond. A wider search can still find lower ones. A sputtered or ALD film isn't made so, and its structure may differ.", "known_errors": "An initial-state shift can have the wrong sign beside a defect: in our first 450 or so defects, r²SCAN's hole added 0.4 to 1.0 eV at a hydroxyl, and took 0.3 to 1.0 eV from a metal with trapped electrons, 0.2 ± 0.1 from a hydride's metal and 0.1 ± 0.2 from an O beside a vacancy. Beside a charged defect that was alone, with no free carriers, the shifts would be roughly 0.2 eV higher for each positive charge and lower for each negative one, which can be 100% of them, and that isn't added. The few drawn atoms leave the zero of the shifts with a hole unsure by about 0.04 eV, or 8% of a shift of 0.5 eV. In five defects' cells, a cutoff of 600 eV or four k-points moved r²SCAN's shifts by at most 0.01 eV, or 2% of their mean size. Between gases, such shifts were within about 5% of those of PySCF with all electrons, though each metal had only two or three gases. No larger cell was tried, and no second code has repeated a film.", "lab_check": "Against hydroxyls' measured O 1s shifts in eight crystalline hydroxides and oxyhydroxides, r²SCAN's were 14% (0.16 eV) off on average, mostly too small, which passes our bar of 25%. LAK's and HSE06's were 12% off. In amorphous InGaZnO₄, ZnGa₂O₄ and ZnAl₂O₄, seven separations of O 1s from a metal's line, less the same in that metal's own oxide, were 92% (0.23 eV) off in r²SCAN, which misses that bar, though the sources themselves scatter by 0.1 to 0.3 eV. The shifts of metal–metal bonds in GaSe and InSe had the right sign and were 33% too small, but are too few for a test. No shift at a vacancy or a hydride was checked.", "series": "XPS shifts: added H atoms in amorphous In–Ga oxide (In:Ga = 1:2)", "cell": {"name": "cell 1, site 165", "atoms_with_no_defect": "In24 Ga48 O108", "side_Å": 13.02, "film's_density_g/cm³": 5.82}, "charge": "−1", "hydrogen_is": "a hydroxyl", "atoms_within_4_Å_of_the_defect_or_described_below,_by_their_numbers_in_this_cell,_xyz_in_Å": "H 180: 0.00 0.00 0.00; O 142: 0.04 -0.95 0.23; O 119: -0.41 1.65 -0.43; Ga 26: -2.05 1.00 -1.06; In 17: 2.07 -1.38 0.57; Ga 60: -0.27 2.27 1.36; In 19: -1.76 -1.74 1.11; O 149: -2.78 -0.14 0.17; O 109: 0.26 0.89 2.64; O 150: -0.56 -0.24 -3.17; O 106: 2.22 -2.09 -1.70; In 20: 3.13 1.55 0.58; O 84: -1.91 1.95 2.30; O 173: -1.34 -3.40 -0.13; O 165: 1.96 -1.46 2.74; O 113: 1.46 3.15 1.29; Ga 59: 1.83 0.33 3.35; Ga 40: -1.40 0.59 3.52; In 3: 1.11 -1.45 -3.41; O 85: -2.42 -0.86 2.95; Ga 37: -1.09 3.61 -1.07; O 129: 1.64 -3.56 0.44; O 100: -0.58 -3.11 2.40; O 136: -2.87 2.70 -0.62", "about_this_form": ["Its H is bonded as at charge +1, and metals nearby trap the two further electrons. Except in Ga-rich films with no In, such forms nearly always lie over their site's form at +1 in HSE06, even with the Fermi level at the conduction edge.", "The film doesn't go back once this defect is undone, so its changes include a lasting rearrangement."], "atoms": [{"line": "O 1s of atom 142", "is": "a hydroxyl's O", "neighbours_(and_how_many_O_each_metal_has)": "In at 2.10 Å (5 O), In at 2.15 Å (6 O); H at 0.979 Å", "from_the_defect_Å": 0.98, "in_the_perfect_film": "Ga at 1.94 Å (5 O), In at 2.12 Å (6 O), In at 2.13 Å (6 O)", "moved_from_there_Å": 0.6, "initial-state_shift_in_r²SCAN_eV": -0.06, "of_which_the_change_from_the_perfect_film_eV": 0.76, "shift_with_the_hole_eV": {"r²SCAN": 0.39, "LAK": 0.49, "HSE06": 0.36}}, {"line": "In 3d of atom 20", "is": "a metal with a share of the trapped electrons", "neighbours": "O at 2.32, 2.33, 2.38, 2.43 and 2.61 Å; nearest metal In at 3.11 Å", "from_the_defect_Å": 3.54, "in_the_perfect_film": "O at 2.08, 2.17, 2.18, 2.25, 2.27 and 2.36 Å; nearest metal Ga at 3.17 Å", "moved_from_there_Å": 0.51, "s_electrons_gained_in_r²SCAN": 0.23, "initial-state_shift_in_r²SCAN_eV": 0.28, "of_which_the_change_from_the_perfect_film_eV": -0.05, "shift_with_the_hole_eV": {"r²SCAN": -0.32, "LAK": -0.28, "HSE06": -0.35}}, {"line": "In 3d of atom 17", "is": "a metal with a share of the trapped electrons", "neighbours": "O at 2.10, 2.17, 2.18, 2.23 and 2.38 Å; nearest metal Ga at 3.06 Å", "from_the_defect_Å": 2.55, "in_the_perfect_film": "O at 2.12, 2.14, 2.15, 2.17, 2.27 and 2.28 Å; nearest metal Ga at 3.12 Å", "moved_from_there_Å": 0.47, "s_electrons_gained_in_r²SCAN": 0.06, "initial-state_shift_in_r²SCAN_eV": 0.07, "of_which_the_change_from_the_perfect_film_eV": 0.35, "shift_with_the_hole_eV": {"r²SCAN": -0.36, "LAK": -0.41, "HSE06": -0.38}}], "other_atoms_within_4_Å": {"columns": "the atom (and its neighbours), its distance from the defect in Å, its initial-state shift in r²SCAN, and the change in that from the perfect film, in eV", "rows": ["O 119 (Ga3) 1.76 -0.17 -0.02", "Ga 26 (4 O, was 5 O) 2.51 -0.11 0.11", "Ga 60 (5 O) 2.66 -0.39 -0.54", "In 19 (6 O) 2.72 -0.37 0.13", "O 149 (InGa2) 2.79 -0.41 0.48", "O 109 (Ga3, was In2Ga2) 2.80 -0.01 -0.03", "O 150 (In3, was In3Ga) 3.22 -0.24 -0.42", "O 106 (In2Ga2) 3.49 0.50 0.00", "O 84 (InGa2, was Ga3) 3.57 -0.87 -1.51", "O 173 (In2Ga) 3.65 -0.45 -0.01", "O 165 (InGa2) 3.67 0.19 0.20", "O 113 (In2Ga2) 3.70 -0.39 -0.37", "Ga 59 (4 O, was 5 O) 3.83 -0.03 -0.14", "Ga 40 (5 O, was 4 O) 3.83 -0.19 -0.46", "In 3 (5 O) 3.87 0.04 -0.01", "O 85 (In2Ga) 3.91 -0.14 -0.12", "Ga 37 (6 O, was 5 O) 3.92 -0.33 0.33", "O 129 (InGa3) 3.95 -0.06 -0.08", "O 100 (In2Ga2, was In2Ga) 3.97 -0.11 0.49", "O 136 (In2Ga2, was In2Ga) 3.99 -0.28 0.83"]}, "initial-state_shifts_in_r²SCAN_of_the_cell's_107_O_other_than_a_hydroxyl's": {"mean_change_from_the_perfect_film_of_the_13_within_4_Å_eV": -0.04, "greatest_eV": {"here": 0.66, "at_the_same_sites_in_the_perfect_film": 0.63}, "number_over_+0.8_eV": {"here": 0, "at_the_same_sites_in_the_perfect_film": 0}}, "rough_addition_to_the_shifts_beside_the_defect_if_it_were_alone,_with_no_background_or_free_carriers,_as_a_point_charge_in_the_film's_calculated_static_permittivity_eV": -0.2, "mean_seconds_for_one_hole_on_16_vCPUs,_with_the_last_two_starting_from_r²SCAN's_orbitals": {"the start in PBEsol": 258, "r²SCAN": 434, "LAK": 532, "HSE06": 2708}, "run_times": ["r²SCAN ground state, with core levels and field gradients, in VASP, 2 runs (180 to 181 atoms): 533 to 620 s each on 16 vCPUs (AMD EPYC, Intel Xeon).", "single points with a core hole in r²SCAN, then LAK, then HSE06, in VASP, 3 runs (181 atoms): 3,098 to 5,498 s each on 16 vCPUs (AMD EPYC, Intel Xeon).", "LAK ground state, with core levels and field gradients, in VASP (181 atoms): 882 s on 16 vCPUs (AMD EPYC).", "HSE06 ground state, with core levels and field gradients, in VASP (181 atoms): 2,973 s on 16 vCPUs (Intel Xeon)."]}